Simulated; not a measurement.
{"property": "migration barrier of a dopant or an impurity", "host": "TiO2", "host_structure": "rutile", "guest": "La", "defect": "interstitial La", "charge": 3, "unpaired_electrons": 0, "choice_of_charge": "Only this charge was tried. It needn't be the stable one at a given Fermi level.", "definition": "The highest point of the lowest path that was found on which the guest can travel without end in at least one direction, counted from the defect's lowest form (a form is a relaxed local minimum), at a fixed charge and spin. As for diffusion in equilibrium, the path needn't pass through that form, though a guest that starts there has to get out of it first. The guest may take a host atom's site while that atom stays beside it (within 3.3 Å for the lowest form, unless the path has a lower one, and about 4.5 Å on the way, or 0.3 Å more in the larger cell). It leaves out the energy to form the defect, and any trapping at others.", "method": "Plane-wave PAW DFT in our DFT code, on the host's r²SCAN lattice, with the supercell fixed and all atoms free. Forms were relaxed from many starts and joined by climbing-image elastic bands, in r²SCAN at 420 eV, in 72 sites with one mean-value k-point. The search then went on from its low forms and hops in 270 sites with one mean-value k-point. In all it took 172 relaxations and 122 bands in r²SCAN. r²SCAN's barrier is from single points on the deciding structures, at 520 eV with 2×2×2 k-points. HSE06's adds to each of those the change from r²SCAN to HSE06 in the 72-site cell, where both relaxed the forms and the bands. HSE06 had no search of its own. The barrier has no spin polarisation. Single points at 420 eV, with the searches' k-points, then tested the lowest form and the highest saddle against r²SCAN's triplet and, if that lay under 2.5 eV above, against a start with opposite spins. Warnings about magnetism can come from those. A charged cell has a uniform background, and no correction, which would nearly cancel in a barrier. There is no zero-point, thermal, spin–orbit or added dispersion term.", "known_errors": "Against measured barriers of interstitials, r²SCAN missed 13 in covalent semiconductors, mostly silicon, by 0.11 eV on average (at worst 0.75 too low); 5 of H, Li and He in TiO₂, SnO₂ and In₂O₃ by 0.42 eV on average (at worst 1.15 too low); and 10 loosely measured ones, most in nitrides, by 0.43 eV on average (at worst 1.15 too low). HSE06 did about as well. None was of a halogen or in HfO₂, ZrO₂ or Al₂O₃, and a measured barrier can include trapping or be along a harder direction. The search can miss a lower form or path. A second one, with other random starts and twice the effort, moved 3 of 97 barriers by over 0.1 eV. VASP, on the same structures, came within 0.02 eV of 18 r²SCAN barriers of closed-shell defects in hosts with a gap, on average, and 0.11 at worst.", "doubts": ["Some of these results are doubtful; see the notes after them."], "migration_barrier_eV": {"r2SCAN": 1.43, "HSE06": 1.71}, "r2SCAN_barrier_is_for_travel": "in all three dimensions", "directions": {"about": "These are r²SCAN's as relaxed, and those by extent count from form A. Directions and planes are in the conventional cell, and stand for their equivalents, which together may span more dimensions than one path does. All but the lowest had a lighter search, and so are upper bounds.", "r2SCAN_barriers_by_extent_of_travel_eV": {"in all three dimensions": 1.43}, "if_it_never_rests_on_a_host_site": {"r2SCAN_barrier_eV": 1.28, "from_a_form_whose_r2SCAN_energy_is_eV": 0.15, "which_is": "La 1.0 Å from a site of Ti, with a displaced Ti atom 3.1 Å from it. Nearest to the guest are 3 O at 2.14 to 2.20 Å and 3 O at 2.48 to 2.64 Å."}}, "path": {"about": "Structures and energies here are r²SCAN's as relaxed, before the final single points, and energies count from form A. A letter stands for all of a form's copies by symmetry, and a hop may be taken either way. Up to five of the lowest forms are listed, with those on the path. Other atoms than those named may lie well off their sites.", "forms": {"A": {"r2SCAN_energy_eV": 0.0, "is": "La 0.6 Å from a site of Ti, with a displaced Ti atom 3.2 Å from it. Nearest to the guest are 6 O at 2.20 to 2.47 Å."}, "B": {"r2SCAN_energy_eV": 0.15, "is": "La 1.0 Å from a site of Ti, with a displaced Ti atom 3.1 Å from it. Nearest to the guest are 3 O at 2.14 to 2.20 Å and 3 O at 2.48 to 2.64 Å."}, "C": {"r2SCAN_energy_eV": 0.19, "is": "La between the sites, with a displaced Ti atom 3.1 Å from it. Nearest to the guest are 3 O at 2.19 to 2.22 Å and 3 O at 2.49 to 2.64 Å."}, "D": {"r2SCAN_energy_eV": 0.24, "is": "La 0.6 Å from a site of Ti, with a displaced Ti atom 3.2 Å from it. Nearest to the guest are 6 O at 2.20 to 2.47 Å."}, "E": {"r2SCAN_energy_eV": 1.06, "is": "La between the sites, with a displaced O atom 2.2 Å from it. Nearest to the guest are 4 O at 2.20 to 2.40 Å and 2 O at 2.60 to 2.73 Å."}, "F": {"r2SCAN_energy_eV": 1.16, "is": "La 0.9 Å from a site of O, with a displaced O atom 2.3 Å from it. Nearest to the guest are 8 O at 2.29 to 2.72 Å."}}, "hops": [{"hop": 1, "between": ["B", "A"], "largest_moves": "Ti by 1.7 Å and La by 0.7 Å", "r2SCAN_energies_along_it_eV": [0.15, 0.27, 0.54, 0.24, 0.07, 0.0]}, {"hop": 2, "between": ["E", "B"], "largest_moves": "Ti by 1.7 Å and La by 1.0 Å", "r2SCAN_energies_along_it_eV": [1.06, 1.17, 1.29, 1.39, 1.21, 0.7, 0.27, 0.15]}, {"hop": 3, "between": ["E", "F"], "largest_moves": "O by 1.0 Å", "r2SCAN_energies_along_it_eV": [1.06, 1.2, 1.25, 1.33, 1.15, 1.15]}, {"hop": 4, "between": ["B", "F"], "largest_moves": "Ti by 1.7 Å, La by 1.2 Å and O by 1.0 Å", "r2SCAN_energies_along_it_eV": [0.15, 0.22, 0.53, 0.86, 1.15, 1.43, 1.23, 1.15], "is_the_highest": true}], "a_sequence_of_hops_that_repeats": [1, 2, 3, 4, 1], "at_the_highest_saddle": "Nearest to the guest are 7 O at 2.22 to 2.72 Å."}, "r2SCAN_as_relaxed_by_sites_in_the_supercell_eV": {"72": 2.08, "270": 1.43, "72, for the larger cell's form and saddle": 1.81}, "structures": {"about": "The cells are the host's r²SCAN ones. The atoms are those within 4.5 Å of the guest, in Å from it, as r²SCAN relaxed them. The saddle needn't lie beside the lowest form.", "space_group": "P4_2/mnm (136)", "conventional_cell_ang": [[4.597, 0.0, 0.0], [0.0, 4.597, 0.0], [0.0, 0.0, 2.953]], "supercell_ang": [[13.791, 0.0, 0.0], [0.0, 13.791, 0.0], [0.0, 0.0, 14.767]], "lowest_form": ["La 0.00 0.00 0.00", "O -0.62 0.71 -1.99", "O -0.62 0.70 2.01", "O 2.01 1.14 0.03", "O -0.95 -2.13 0.26", "O 1.30 -1.27 -1.62", "O 1.40 -1.15 1.68", "O -2.65 0.97 0.04", "O -0.90 2.69 0.02", "Ti 0.46 -0.29 -3.06", "Ti 0.54 -0.11 3.14", "Ti 0.39 -2.70 1.73", "Ti -1.96 2.08 -1.51", "Ti -1.99 2.05 1.55", "O -0.96 -1.82 -2.91", "O -0.86 -1.94 2.91", "O 1.89 1.03 -2.95", "Ti -1.82 -2.79 -1.51", "Ti 2.80 1.92 -1.46", "O -3.19 -1.24 -1.43", "O 1.90 1.11 3.01", "Ti 2.86 1.98 1.47", "O 1.66 -3.38 0.20", "O -3.29 -1.28 1.53", "O 1.33 3.31 -1.48", "Ti 2.52 -2.59 -1.44", "O 1.34 3.32 1.53", "Ti -2.35 -2.82 1.46", "O 3.63 -1.74 -0.04", "Ti -4.20 -0.34 -0.01", "Ti 0.49 4.23 0.03", "O -2.88 1.11 -2.98", "Ti 3.10 -2.60 1.49", "O -2.88 1.12 3.03", "O -1.06 2.95 -2.99", "O -1.05 2.94 3.05", "O -0.47 -4.13 -1.44", "O 4.17 0.55 -1.46", "O 4.17 0.55 1.52"], "highest_saddle": ["La 0.00 0.00 0.00", "O -0.51 -2.03 -0.76", "O -0.69 1.69 1.32", "O 2.19 -0.29 0.97", "O -0.52 1.36 -2.03", "O 1.56 1.91 -0.40", "O -0.26 -0.75 2.49", "O -2.53 -0.35 0.96", "O 2.01 -0.44 -1.88", "Ti 0.83 -2.09 -2.12", "Ti -1.64 0.68 2.60", "O -2.59 -0.37 -1.90", "Ti 0.67 3.02 1.05", "Ti 3.26 0.52 -0.41", "O 1.84 -2.84 -0.53", "Ti 0.75 2.80 -1.92", "Ti -3.44 0.38 -0.44", "O -0.83 -3.24 1.19", "O -0.17 -1.02 -3.40", "O 1.66 1.96 2.51", "O -2.88 2.11 -0.46", "Ti -1.49 0.50 -3.31", "Ti 0.95 -3.53 0.92", "O -0.17 3.76 -0.49", "Ti 2.93 0.51 2.46", "O 1.66 -2.80 2.44", "O -3.02 -2.76 -0.49", "Ti -1.46 -3.80 -0.64", "Ti 0.60 -1.71 3.72", "O 1.67 1.92 -3.43", "O -0.44 -3.60 -2.31", "O -0.71 1.49 4.02", "O 4.01 1.42 1.02", "O -3.04 1.96 2.50", "Ti 2.91 0.43 -3.37", "O 2.13 -0.41 3.93"]}, "notes_on_the_results": {"doubts": ["The r²SCAN search in the smaller supercell gave a path whose top lies 0.3 eV above this path's highest saddle in that same cell. The larger one's search is lighter, so a still lower path is likelier than usual.", "r²SCAN's barrier changed by -0.38 eV from the smaller supercell to the larger, so it may not be converged in the cell's size.", "In r²SCAN a form with the displaced host atom further from the guest, or the host further rearranged, lies up to 0.7 eV below the lowest compact form. It isn't the zero here, so the barrier may be too low by that much, or the defect may break up before it travels."]}, "warnings_in_any_run_including_those_set_aside": {"cutoff_below_recommended": "The cutoff of 420 eV is below the recommended 500 eV.", "changed_orbitals": "An atom's p, d or f electrons moved to other orbitals or atoms between two SCF runs.", "neb_end_point": "The last end point is at least 0.321 eV higher than another geometry on the same side of the energy maximum, so the barrier from this end point is underestimated.", "barrier_in_doubt": "The path is highest at an end point, so it has no barrier, to the accuracy of force_tolerance.", "lost_moment": "An atom or the cell lost its initial magnetic moment.", "no_starting_moments": "The calculation may have missed a lower-energy magnetic state."}, "run_times": ["a first look at one charge, with several r²SCAN relaxations side by side, in our DFT code (73 atoms): 137 s on 16 vCPUs (AMD EPYC).", "a stretch of the search, which is many r²SCAN relaxations and elastic bands, in our DFT code, 8 runs (73 to 271 atoms): 970 to 7,402 s each on 16 vCPUs (AMD EPYC).", "r²SCAN single point, in our DFT code, 2 runs (73 atoms): 17 s each on 16 vCPUs (AMD EPYC).", "r²SCAN single point, at the higher cutoff and on the finer mesh, in our DFT code, 6 runs (271 atoms): 248 to 390 s each on 16 vCPUs (AMD EPYC).", "relaxations in r²SCAN and then in HSE06, in our DFT code, 3 runs (73 atoms): 70 to 76 s each on 16 vCPUs (AMD EPYC).", "elastic bands in r²SCAN and then in HSE06, with their ends' relaxations, in our DFT code, 3 runs (73 atoms): 419 to 444 s each on 16 vCPUs (AMD EPYC).", "HSE06 single point, in our DFT code (73 atoms): 45 s on 16 vCPUs (AMD EPYC).", "r²SCAN single points that test a closed shell against spin-polarised states, in our DFT code, 3 runs (73 to 271 atoms): 43 to 812 s each on 16 vCPUs (AMD EPYC)."]}